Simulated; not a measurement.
{"formula": "Cs2Pt", "space_group": "P6_3/mmc", "property": "Seebeck coefficient against doping and temperature", "of": {"carriers": "holes"}, "method": {"name": "Boltzmann equation at a constant relaxation time, on HSE06's bands with spin–orbit coupling, as our own script fitted them to its levels and r²SCAN's", "program": "The DFT code and BoltzTraP2 26.3.1", "known_error": "In our only tests with gaps over 1 eV in r²SCAN, on three oxides and TiCoSb, whose gaps reach 2.2 eV, it fell short of all 14 measured coefficients, typically by a third."}, "notes": ["BoltzTraP2 interpolated the bands from 365 k-points that symmetry leaves distinct, and misses further points near the edges by about 3 meV.", "In an intermetallic compound of a transition metal, HSE06 can make the gap far too wide.", "Each mass is that of one parabolic band with as many holes and the same conductivity or Seebeck coefficient.", "The values without an axis are for grains of all orientations side by side.", "While one sign of carrier conducts, the coefficient depends on how the relaxation time changes with energy, and not on its length. The second set of values has scattering in proportion to the density of states, which in doped crystals missed measurements by more, nearly always falling short, and sometimes had the wrong sign.", "Doping only moves the Fermi level in the static crystal's bands, which is crude at 10²¹ per cm³. Phonon drag and polarons are left out, and whether the crystal can be so doped or so heated isn't calculated.", "The remaining notes are on the crystal's structure and ground state.", "A real form can lie above another if it is made at high pressure or temperature. DFT can also misrank two forms, as r²SCAN puts rutile above anatase, and hcp Co above bcc.", "In an intermetallic compound, boride, carbide or silicide of a transition metal, the gap in r²SCAN can be too wide as well as too narrow.", "With spin–orbit coupling a gap in r²SCAN is usually too narrow, so it needn't be nearer the real one than the gap without."], "caution": "Some of these results are doubtful; see the notes after them.", "structure": {"cell": {"a": 5.776, "c": 7.898}, "sites": [["Cs", "2a", 0, 0, 0], ["Cs", "2c", "1/3", "2/3", 0.25], ["Pt", "2d", "1/3", "2/3", 0.75]], "relaxed_in": "r²SCAN", "starting_structure": "a calculated one from the Materials Project"}, "values": {"net_doping_per_cm3": [1e+18, 1e+19, 1e+20, 1e+21], "seebeck_coefficient_microvolt_per_K": {"300 K": [778, 580, 385, 204], "600 K": [865, 667, 469, 273], "900 K": [902, 704, 506, 308]}, "seebeck_coefficient_with_scattering_by_density_of_states_microvolt_per_K": {"300 K": [645, 447, 253, 89], "600 K": [786, 588, 390, 202], "900 K": [862, 665, 467, 274]}, "seebeck_coefficient_by_axis_microvolt_per_K": {"a": {"300 K": [756, 558, 363, 190], "600 K": [867, 669, 471, 277], "900 K": [908, 710, 512, 315]}, "c": {"300 K": [810, 612, 414, 220], "600 K": [864, 665, 467, 268], "900 K": [895, 697, 498, 300]}}, "conductivity_over_relaxation_time_1e18_per_ohm_m_s": {"300 K": [0.0043, 0.043, 0.42, 3.7], "600 K": [0.0024, 0.024, 0.24, 2.3], "900 K": [0.0017, 0.017, 0.17, 1.7]}, "conductivity_over_relaxation_time_by_axis_1e18_per_ohm_m_s": {"a": {"300 K": [0.0038, 0.038, 0.36, 2.9], "600 K": [0.0019, 0.019, 0.19, 1.8], "900 K": [0.0014, 0.014, 0.14, 1.4]}, "c": {"300 K": [0.0053, 0.053, 0.53, 5.1], "600 K": [0.0033, 0.033, 0.33, 3.1], "900 K": [0.0023, 0.023, 0.23, 2.2]}}, "fermi_level_below_the_valence_band_top_eV": {"300 K": [-0.16, -0.1, -0.04, 0.02], "600 K": [-0.41, -0.29, -0.17, -0.05], "900 K": [-0.67, -0.49, -0.31, -0.13]}, "conductivity_mass_in_electron_masses": {"300 K": [6.6, 6.6, 6.7, 7.7], "600 K": [12, 12, 12, 12], "900 K": [16, 16, 16, 17]}, "seebeck_mass_in_electron_masses": {"300 K": [9.1, 9.1, 9.2, 9.9], "600 K": [8.9, 8.9, 8.9, 8.8], "900 K": [7.9, 7.9, 7.9, 7.8]}, "highest_power_factor_over_relaxation_time_1e10_W_per_m_K2_s": {"300 K": 15, "600 K": 17, "900 K": 16}, "doping_at_that_power_factor_per_cm3": {"300 K": 1e+21, "600 K": 1e+21, "900 K": 1e+21}, "seebeck_coefficient_at_that_power_factor_microvolt_per_K": {"300 K": 204, "600 K": 273, "900 K": 308}, "gap_of_these_bands_eV": 2.17}, "ground_state": {"method": "r²SCAN", "program": "dft", "energy_above_hull_meV_per_atom": 66, "magnetic_order": "none"}, "notes_on_the_results": {"notes": ["The holes are so heavy that they may hop rather than move in bands, which the calculation assumes.", "The bands are r²SCAN's, corrected by a fit to HSE06's own levels at 50 k-points. Near the edges the fit misses a point that is left out of it by about 9 meV, on average.", "The bands have a gap of 2.17 eV, against a gap of 1.59 eV in r²SCAN with spin–orbit coupling.", "Within 0.3 eV of their top, the valence bands have maxima at Γ (one valley, shared by 2 bands), at Γ (one valley, 0.07 eV lower), at K (2 valleys, 0.08 eV lower) and at a point near k = (0.03, 0, 0.33) (one valley, 0.17 eV lower). Here k is in the reciprocal axes of the conventional cell. Valleys with a barrier of under 15 meV between them count as one.", "The highest power factor is sought among the dopings of 10¹⁷ to 10²¹ per cm³ that give the coefficient the carriers' own sign, and leave the Fermi level within 0.5 eV of the gap. At 300, 600 and 900 K it is still rising at one of those limits.", "The remaining notes are on the crystal's structure and ground state.", "Another structure of this formula, one from our own calculations in space group Pnma, lies 35 meV per atom below the crystal."]}, "run_times": {"this_property": ["r²SCAN+SOC single point with band energies, 4 runs (6 atoms, 48 k-points): from 8 s (bands at 24 k-points) to 22 s (bands at 116 k-points) on 16 vCPUs (AMD EPYC), summing to 67 s.", "r²SCAN+SOC single point with band energies, 4 runs (6 atoms, 48 k-points): from 9 s (bands at 7 k-points) to 20 s (bands at 22 k-points) on 4 vCPUs (AMD EPYC), summing to 60 s.", "Gaussian-process model of a hybrid's correction to the bands, 4 runs: 3 to 4 s each on 4 vCPUs (AMD EPYC), summing to 14 s.", "HSE06+SOC single point with band energies, 3 runs (6 atoms, 48 k-points, light settings): from 92 s to 2.0 min (both of those: bands at 12 k-points) on 16 vCPUs (AMD EPYC), summing to 5.4 min.", "BoltzTraP2, band interpolation and Boltzmann transport (6 atoms, 16 bands, 365 irreducible k-points): 25 s on 4 vCPUs (AMD EPYC).", "BoltzTraP2, band interpolation and search for valleys (6 atoms, 16 bands, 365 irreducible k-points): 18 s on 4 vCPUs (AMD EPYC).", "Together these used 1.9 vCPU-hours."]}}